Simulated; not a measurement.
{"formula": "CmNbO4", "space_group": "P2/c", "property": "band gap", "method": {"name": "HSE06, without phonons or spin–orbit coupling, but for the values that name the coupling", "program": "dft", "known_error": "We have no test on such magnets, and in our tests on four magnetic dioxides of actinides HSE06 missed the measured gap by 0.3 eV on average."}, "notes": ["Whether the gap is direct is judged in the zone of the magnetic cell, which is twice as large as the crystal's primitive cell and folds its bands.", "That is with the moments along c, and is only an estimate, since a magnet's band edges may be other states in the two methods.", "The remaining notes are on the crystal's structure and ground state.", "Nearly all the compounds of Cm from which the hull is built are copies of like elements' compounds, so a missing competing phase is likelier than usual.", "r²SCAN can choose the wrong magnetic order, or give one to a crystal that really has none."], "structure": {"cell": {"a": 5.211, "b": 5.574, "c": 5.419, "beta": 95.84}, "sites": [["Cm", "2e", 0, 0.2398, 0.25], ["Nb", "2f", 0.5, 0.6963, 0.25], ["O", "4g", 0.258, 0.0886, 0.6045], ["O", "4g", 0.2701, 0.4391, 0.9819]], "relaxed_in": "r²SCAN", "starting_structure": "a guess, made by putting other elements into another crystal's structure, with its cell estimated from like compounds, by learned potentials and a fit to DFT's volumes"}, "values": {"band_gap_eV": 4.59, "gap_type": "indirect", "least_direct_gap_eV": 4.81, "band_gap_with_spin_orbit_eV": 4.17}, "ground_state": {"method": "r²SCAN", "program": "dft", "energy_above_hull_meV_per_atom": 0, "band_gap_eV": 3.12, "band_gap_with_spin_orbit_eV": 2.7, "magnetic_order": "antiferromagnetic"}, "notes_on_the_results": {"notes": ["The gap with spin–orbit coupling is HSE06's, less the 0.42 eV that the coupling takes from the gap in r²SCAN on this structure."]}, "run_times": {"this_property": ["HSE06 single point with band energies (24 atoms, 18 k-points, bands at 9 k-points, spin-polarised): 5.6 min on 16 vCPUs (Intel Xeon)."]}}